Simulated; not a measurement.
{"formula": "La2Ni4Al5", "space_group": "Fmmm", "property": "relaxed structure and formation energy", "method": {"name": "r²SCAN", "program": "dft", "known_error": "On alloys and other crystals with few anions or none in our tests, it missed measured formation enthalpies by 0.05 eV per atom and volumes by 1.5% on average. Its competing phases and elements may have used any of our builds. Put on one zero, their energies agreed within 0.13 meV per atom in nine of ten, but about one magnetic run in fifty ended in another state."}, "notes": ["A learned potential took the relaxation's first steps, and DFT finished it. No distortion of lower symmetry was looked for, except any that an order of spins or orbitals brings, so the crystal may be unstable against one.", "The hull is built from a list of measured and predicted phases of these elements, in the same method. Most of those were relaxed by a learned potential and then loosely by DFT, which in a few left the potential's cell as it was.", "In our tests the cohesive energies of 22 transition metals missed by 0.4 eV per atom on average, and a compound carries its elements' errors in proportion.", "The states at the Fermi level are averaged over about 0.1 eV.", "A label such as Al1 counts that element's sites, in the structure's order.", "The formation energy is relative to double hcp La, ferromagnetic fcc Ni and fcc Al.", "Our list of phases has no other structure of this formula, so none was compared."], "values": {"formation_energy_eV_per_atom": -0.529, "energy_above_hull_meV_per_atom": 97, "cohesive_energy_eV_per_atom": 4.57, "band_gap_eV": 0.0, "states_at_fermi_level_per_eV_per_atom": 0.47, "unenhanced_sommerfeld_coefficient_mJ_per_K2_per_mol_of_atoms": 1.1, "density_g_per_cm3": 5.59, "volume_Å3_per_atom": 17.49, "magnetic_order": "none", "dimensions_of_bonding": 3, "is_polar": false, "nearest_neighbours_Å": {"Ni–Al": 2.43, "La–Ni": 3.06}, "neighbours": {"La": "8 Ni (4 at 3.06, 2 at 3.29 and 2 at 3.80 Å) and 10 Al (4 at 3.22, 2 at 3.39 and 4 at 3.42 Å)", "Ni": "5 Al (2 at 2.43, 1 at 2.46 and 2 at 2.55 Å), 3 Ni (1 at 2.94 and 2 at 3.24 Å) and 4 La (2 at 3.06, 1 at 3.29 and 1 at 3.80 Å)", "Al1": "4 Ni at 2.46 Å, 4 Al at 2.73 Å and 4 La at 3.39 Å [icosahedron]", "Al2": "4 Ni at 2.55 Å, 4 Al (2 at 2.68 and 2 at 2.73 Å) and 4 La at 3.42 Å", "Al3": "4 Ni at 2.43 Å, 2 Al at 2.68 Å and 4 La at 3.22 Å"}, "lowest_mixture_of_other_formulas": [{"formula": "LaNi2Al3", "space_group": "Cmcm", "share_of_atoms": 0.818, "formation_energy_eV_per_atom": -0.654, "structure_is_from": "the Materials Project"}, {"formula": "LaNi2Al", "space_group": "R-3m", "share_of_atoms": 0.182, "formation_energy_eV_per_atom": -0.5, "structure_is_from": "Alexandria"}], "energy_above_that_mixture_meV_per_atom": 97}, "structure": {"cell": {"a": 5.361, "b": 9.505, "c": 15.101}, "sites": [["La", "8i", 0, 0, 0.3629], ["Ni", "16m", 0, 0.1544, 0.1304], ["Al", "4a", 0, 0, 0], ["Al", "8e", 0.25, 0.25, 0], ["Al", "8f", 0.25, 0.25, 0.25]], "relaxed_in": "r²SCAN", "before_relaxation": {"source": "a calculated one from the Alexandria database", "space_group": "Fmmm", "cell": {"a": 5.403, "b": 9.496, "c": 15.198}, "sites": [["La", "8i", 0, 0, 0.3645], ["Ni", "16m", 0, 0.1546, 0.1307], ["Al", "4a", 0, 0, 0], ["Al", "8e", 0.25, 0.25, 0], ["Al", "8f", 0.25, 0.25, 0.25]]}}, "notes_on_the_results": {"notes": ["No lower state came from starting with parallel or opposed spins."]}, "run_times": {"relaxation_and_ground_state": ["The learned potential PET-OMat, first guess at the structure, which DFT may not use (11 atoms): 15 s on 4 vCPUs (Intel Xeon).", "r²SCAN single point, 8 runs (11 atoms): from 10 s (192 k-points, light settings) to 31 s (192 k-points, spin-polarised, light settings) on 4 vCPUs (AMD EPYC), summing to 2.6 min.", "r²SCAN single point, 3 runs (spin-polarised, light settings): from 7 s (11 atoms, 192 k-points) to 13 s (22 atoms, 96 k-points) on 16 vCPUs (AMD EPYC), summing to 32 s.", "r²SCAN relaxation (11 atoms, 240 k-points, 5 steps): 8 s on 16 vCPUs (AMD EPYC).", "r²SCAN single point with band energies (11 atoms, 240 k-points, bands at 195 k-points): 15 s on 16 vCPUs (AMD EPYC).", "Together these used 26 vCPU-minutes."]}}